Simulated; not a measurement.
{"formula": "PdCu4Au", "space_group": "P2_1/m", "property": "orbital make-up of the electronic states", "method": {"name": "r²SCAN, with Löwdin's projections of the states", "program": "our DFT code", "known_error": "In our tests on 61 crystals, our DFT code and VASP agreed within 0.05 eV on a centre and 1 point on a share nine times in ten, but another choice of orbitals often changes a share by 10 to 60% of itself, and typically moves a centre by 0.1 eV, or by 0.3 for an early metal's d and 0.7 for a metal's p."}, "notes": ["Our DFT code projects the states on free atoms' orbitals, made orthogonal by Löwdin's method, and our own script averages over energy, so counts and shares are approximate.", "A shell's centre is the mean energy of the middle 80% of its filled states, over all its element's atoms, and its marks are the means around their 10% and 90% points. Its count includes its share of the bonds, so a formally empty shell has one too.", "Energies are from the Fermi level, and states are counted down to −12 eV. A shell may have gaps between its marks, so its centre is a mean and needn't be a level. Weight in a distant band can pull a mark far out, and the centre too.", "Densities of states are of both spins, and are converged to about 5%, except beside narrow peaks and in dips. Those at the Fermi level are averaged over about 0.1 eV, so beside a steep edge they take in its tail.", "These states are calculated without spin–orbit coupling, which would split Au 5d."], "caution": "Some of these results are doubtful; see the notes after them.", "values": {"filled_shells": {"Pd 4d": {"electrons_per_atom": 9.5, "centre_eV": -2.75, "lower_mark_eV": -4.9, "upper_mark_eV": -1.1}, "Cu 3d": {"electrons_per_atom": 9.8, "centre_eV": -2.6, "lower_mark_eV": -4.3, "upper_mark_eV": -1.5}, "Au 5d": {"electrons_per_atom": 9.7, "centre_eV": -5.06, "lower_mark_eV": -6.2, "upper_mark_eV": -2.1}}, "states_at_the_fermi_level_per_eV_per_atom": 0.27, "mean_states_per_eV_per_atom_in_ranges_from_the_fermi_level": {"−1.5 to 0 eV": 0.84, "−0.3 to 0 eV": 0.29, "0 to 0.3 eV": 0.27, "0 to 1.5 eV": 0.27}, "shares_at_the_fermi_level_percent": {"Cu 3d": 25, "Pd 4d": 14, "Au 5d": 4, "the rest": 58}, "states_at_the_fermi_level_per_eV_per_atom_of_its_element": {"Pd 4d": 0.22, "Cu 3d": 0.099, "Au 5d": 0.066}}, "structure": {"cell": {"a": 5.165, "b": 4.151, "c": 7.707, "beta": 108.17}, "sites": [["Pd", "2e", 0.1139, 0.25, 0.418], ["Cu", "2e", 0.0854, 0.25, 0.0776], ["Cu", "2e", 0.1434, 0.25, 0.7691], ["Cu", "2e", 0.5958, 0.25, 0.0929], ["Cu", "2e", 0.619, 0.25, 0.4175], ["Au", "2e", 0.6369, 0.25, 0.7604]], "relaxed_in": "r²SCAN", "starting_structure": "a calculated one from the Alexandria database"}, "ground_state": {"method": "r²SCAN", "program": "our DFT code", "energy_above_hull_meV_per_atom": 38, "magnetic_order": "none"}, "notes_on_the_results": {"notes": ["Within 1.5 eV of the Fermi level the density of states, per eV and atom and averaged over about 0.1 eV, is highest (1.96) at −1.35 eV. Within 1.5 eV of the Fermi level it is lowest (0.25) at +1.45 eV.", "The rest of the states lies in shells that aren't named, such as most elements' outer s, or in no orbital, as between the atoms. At the Fermi level it is so large that the named shells are a poor description. Most metals' empty p shells aren't projected on, so their neighbours' counts and shares take in part of that weight.", "The remaining notes are on the crystal's structure and ground state.", "Started from a learned potential's guess instead, DFT relaxes the crystal into another form, with space group P2_1/m and 13.12 Å³ per atom, which is 9 meV per atom lower, and which the energy above the hull doesn't count."]}, "run_times": {"this_property": ["Our DFT code, r²SCAN single point with density of states (12 atoms, 315 k-points, 2,016-point k-mesh for the density of states): 71 s on 16 vCPUs (AMD EPYC)."]}}